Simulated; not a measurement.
{"material": "amorphous SiO₂/largely crystalline HfO₂ with an oxide layer of 75% Pm and 25% Eu", "family": "dipole layers between amorphous silica and largely crystalline hafnia", "design": {"dopant": "Eu", "codopant": "Pm", "share": 75}, "added_cations_1e14_per_cm2": {"Eu": 1.81, "Pm": 5.44}, "method": "Learned potentials made this structure. NEP89 quenched the two films, and PET-MAD relaxed them, and then, with every mass set to 25 u, melted the middle of the stack at 5000 K, held it at 3200 K for 4.5 ps, cooled it to 1400 K in 9 ps and then to 100 K, and relaxed it. r²SCAN in VASP at 420 eV (PAW, Γ point, dipole correction) then relaxed it for up to 12 steps, towards 0.12 eV/Å. Atoms tagged 0 stayed where the potentials put them, and those tagged 2 moved as one body. A threshold shift is the vacuum step of a blank, which is the same stack with a layer of HfO₂, less this stack's. The learned potential is poor for open 4f shells, so it melted Y in place of Eu, and only the DFT relaxation tells the two apart. There Eu is trivalent, with its 4f electrons held in the core, so their levels are left out of the gap. The learned potential is poor for open 4f shells, so it melted La in place of Pm, and only the DFT relaxation tells the two apart. There Pm is trivalent, with its 4f electrons held in the core, so their levels are left out of the gap. Our DFT code has no PAW file of Eu, Gd or Yb with 4f in the core, so VASP calculated these cells. The undoped ones are our DFT code's.", "check_against_measurements": "This method missed its check: for six elements, differences between mean shifts were 0.32 V off, where 0.25 was allowed and predicting no change gives 0.44. That supports a large change's direction, and not its size. The other quantities are unchecked. No measured shift was compared for Eu. No measured shift was compared for Pm.", "limits": "There is no silicon channel, gate metal or fixed charge, and the layer was put at the interface by hand. The potentials have no explicit long-range electrostatics. PET-MAD's energies favour large dipoles more than r²SCAN's do, so it probably exaggerates differences between layers. The slab's free faces can set its gap. The melt's height is fixed by an assumed volume for each oxide, which the added thickness mostly repeats.", "note": "This is one small glass. Its step scatters from glass to glass by 0.6 to 1.2 V, depending on the layer, so only the mean of many is a prediction. A state's shares are of its weight inside VASP's PAW spheres, and another division would give other shares.", "caution": "Some of these results are doubtful; see the notes after them.", "zero_of_the_shifts": "The blank only adds HfO₂ to HfO₂, which should shift nothing, yet its vacuum step lies 0.26 ± 0.05 V from that of the stack with no layer, for an unknown cause. So the zero of these shifts is unsure by about that much, and those from the blank were mostly more negative than the measured ones.", "threshold_shift_of_all_cells_V": {"mean": -0.5, "standard_error": 0.063, "cells": 128, "mean_from_the_stack_with_no_layer": -0.236}, "r2SCAN": {"vacuum_step_hafnia_less_silica_eV": -1.985, "slab_gap_eV": 3.731, "highest_filled_state_shares": {"O": 0.95, "Si": 0.01, "Hf": 0.01, "Eu": 0.0, "Pm": 0.04}, "lowest_empty_state_shares": {"O": 0.14, "Si": 0.0, "Hf": 0.83, "Eu": 0.0, "Pm": 0.02}, "threshold_shift_V": 0.144, "largest_force_left_eV_per_angstrom": 0.096, "dopants": {"Eu": {"effective_coordination_number": 5.69, "oxygen_bond_angstrom": 2.334, "share_of_its_oxygens_on_Si": 0.17, "share_of_its_oxygens_on_Hf": 0.83}, "Pm": {"effective_coordination_number": 5.38, "oxygen_bond_angstrom": 2.374, "share_of_its_oxygens_on_Si": 0.47, "share_of_its_oxygens_on_Hf": 0.68}}, "Si_O_Si_bridges": 39, "oxygens_on_one_Si": 18, "O_O_bonds": 0}, "structure_from_the_learned_potentials": {"cell_angstrom": [10.5, 10.5, 30.0], "elements": "O Si O Si O O Si Si O Si O Si O O O O Si O O O O Si Si O O O Si O O O O O Si O O O O Si O O O O Si O O Si Si Si O O O Si O O Si O O O O O O Si Si O O O O O Si Si Si Si O Hf O O Hf O O O Hf Hf O O O Hf O Hf O Hf O O Hf O O O O Hf O O O O O Hf Hf O O Hf Hf O O Hf Hf O Hf O O Hf O O O O O O O O Hf O Hf O Hf O O O O O O Hf O O O Hf Hf Hf Eu O Pm Pm O Pm O O O O Pm O O O Pm Eu O O Pm O", "tags": "00111000011111000101011110011001010101110110101111110011011000000000001111222222211212111121222212111111212122222222212111122221112212121111211111111111111111111111", "positions_angstrom": [[10.264, 2.8, 5.676], [2.263, 7.018, 7.22], [2.914, 7.228, 13.441], [8.572, 0.067, 11.695], [2.221, 6.218, 11.135], [3.798, 2.827, 8.465], [10.419, 5.594, 7.716], [8.931, 3.667, 6.184], [3.517, 6.931, 6.217], [5.695, 3.994, 15.106], [4.515, 0.85, 10.432], [4.522, 2.452, 9.908], [10.148, 3.273, 12.668], [5.013, 5.259, 15.815], [2.628, 7.058, 8.801], [5.298, 7.05, 8.041], [6.586, 6.3, 8.633], [9.236, 9.501, 18.48], [7.691, 7.498, 8.698], [8.866, 6.392, 10.825], [1.378, 5.684, 7.037], [0.221, 10.152, 15.225], [5.45, 9.726, 15.59], [9.127, 2.562, 10.181], [10.149, 0.236, 11.122], [4.754, 1.205, 6.524], [3.985, 2.627, 6.861], [7.203, 10.458, 10.688], [10.253, 1.165, 14.958], [5.816, 10.239, 8.494], [1.142, 0.468, 6.306], [4.638, 8.759, 14.565], [9.658, 3.0, 8.746], [6.247, 8.987, 16.857], [2.437, 2.69, 6.312], [2.776, 4.618, 13.104], [10.167, 6.987, 8.492], [7.477, 5.676, 11.398], [6.153, 2.289, 9.551], [8.334, 9.33, 12.68], [7.506, 3.908, 5.398], [4.139, 8.09, 10.83], [6.047, 0.654, 9.794], [3.308, 9.922, 7.616], [1.444, 9.919, 16.272], [5.055, 7.336, 6.454], [0.383, 9.607, 10.157], [9.044, 7.379, 9.549], [6.419, 5.729, 10.145], [8.261, 1.546, 12.403], [9.464, 8.827, 10.006], [2.064, 6.047, 12.732], [1.452, 8.335, 6.712], [1.031, 9.946, 8.712], [2.694, 7.564, 10.356], [4.063, 3.331, 11.177], [5.306, 8.948, 6.23], [1.532, 8.676, 10.807], [6.999, 6.63, 12.599], [5.923, 6.235, 5.588], [10.247, 4.506, 8.898], [1.723, 9.815, 7.291], [6.281, 4.722, 6.159], [6.855, 5.044, 7.649], [4.933, 3.802, 6.231], [8.547, 2.899, 7.567], [9.44, 5.187, 6.494], [0.447, 2.175, 8.161], [0.943, 2.064, 6.591], [4.836, 10.209, 7.188], [3.786, 3.348, 12.813], [8.906, 2.951, 11.758], [2.07, 5.624, 18.576], [9.411, 6.059, 20.196], [0.646, 6.4, 24.538], [0.641, 8.842, 24.6], [9.396, 2.454, 24.177], [2.392, 6.449, 22.58], [4.142, 6.399, 24.537], [2.393, 1.202, 22.596], [2.392, 7.695, 24.169], [3.768, 1.823, 17.21], [0.802, 9.244, 13.988], [9.392, 9.174, 22.787], [8.208, 6.903, 15.708], [5.895, 2.454, 24.177], [2.917, 0.405, 18.59], [5.608, 1.165, 20.54], [9.363, 9.325, 15.766], [2.282, 6.524, 20.475], [5.89, 6.453, 22.579], [5.424, 2.616, 16.047], [0.645, 5.036, 23.062], [2.393, 3.92, 22.78], [7.644, 8.842, 24.602], [0.644, 3.598, 24.596], [6.994, 2.645, 20.117], [9.393, 7.698, 24.17], [5.377, 7.689, 19.056], [4.166, 5.759, 20.732], [7.945, 2.811, 17.357], [9.092, 6.814, 18.184], [6.374, 5.201, 18.631], [6.272, 3.134, 18.323], [4.143, 10.288, 23.078], [0.69, 5.237, 20.977], [9.396, 6.45, 22.583], [1.054, 3.92, 18.098], [7.644, 10.29, 23.08], [5.895, 3.924, 22.782], [7.644, 1.156, 24.555], [2.394, 2.451, 24.178], [0.643, 10.288, 23.078], [9.397, 3.92, 22.778], [7.647, 5.036, 23.059], [0.647, 1.154, 24.554], [4.141, 8.84, 24.598], [9.26, 9.224, 20.413], [4.144, 1.154, 24.553], [4.268, 10.469, 16.434], [4.178, 10.235, 20.891], [2.749, 8.202, 19.49], [1.093, 2.455, 19.56], [5.894, 9.178, 22.79], [7.647, 3.599, 24.592], [5.894, 1.206, 22.596], [5.892, 7.696, 24.169], [6.48, 0.073, 14.718], [8.171, 8.336, 17.072], [7.744, 0.032, 20.925], [4.143, 5.036, 23.061], [2.392, 9.174, 22.787], [7.734, 5.137, 20.976], [9.394, 1.2, 22.597], [0.018, 4.285, 16.414], [7.642, 6.401, 24.533], [9.682, 4.348, 18.996], [2.401, 1.12, 20.405], [0.477, 0.005, 20.905], [3.439, 7.971, 16.986], [4.143, 3.597, 24.594], [2.484, 8.358, 15.026], [4.197, 9.19, 18.364], [6.18, 6.42, 20.382], [8.57, 4.989, 16.875], [7.328, 4.057, 15.059], [1.06, 3.226, 14.414], [9.462, 7.49, 13.783], [0.217, 7.678, 20.252], [7.919, 1.754, 15.133], [5.188, 3.674, 13.581], [7.801, 4.152, 11.796], [2.979, 2.166, 13.507], [3.994, 2.297, 20.623], [5.623, 8.484, 12.416], [1.167, 7.188, 15.833], [0.56, 5.942, 13.277], [7.921, 7.65, 20.462], [9.276, 2.345, 20.434], [4.317, 5.835, 17.713], [2.067, 2.708, 16.764], [4.237, 3.587, 18.126], [0.928, 8.157, 17.854], [5.487, 1.14, 18.504]]}, "structure_after_r2SCAN": {"cell_angstrom": [10.5, 10.5, 30.0], "elements": "O Si O Si O O Si Si O Si O Si O O O O Si O O O O Si Si O O O Si O O O O O Si O O O O Si O O O O Si O O Si Si Si O O O Si O O Si O O O O O O Si Si O O O O O Si Si Si Si O Hf O O Hf O O O Hf Hf O O O Hf O Hf O Hf O O Hf O O O O Hf O O O O O Hf Hf O O Hf Hf O O Hf Hf O Hf O O Hf O O O O O O O O Hf O Hf O Hf O O O O O O Hf O O O Hf Hf Hf Eu O Pm Pm O Pm O O O O Pm O O O Pm Eu O O Pm O", "tags": "00111000011111000101011110011001010101110110101111110011011000000000001111222222211212111121222212111111212122222222212111122221112212121111211111111111111111111111", "positions_angstrom": [[10.264, 2.8, 5.676], [2.263, 7.018, 7.22], [2.832, 7.3, 13.421], [8.585, 0.072, 11.655], [2.298, 6.232, 11.114], [3.798, 2.827, 8.465], [10.419, 5.594, 7.716], [8.931, 3.667, 6.184], [3.517, 6.931, 6.217], [5.868, 4.115, 14.778], [4.472, 0.83, 10.405], [4.475, 2.438, 9.909], [10.194, 3.266, 12.585], [5.262, 5.414, 15.491], [2.628, 7.058, 8.801], [5.298, 7.05, 8.041], [6.586, 6.3, 8.633], [9.379, 9.651, 18.139], [7.691, 7.498, 8.698], [8.859, 6.398, 10.817], [1.378, 5.684, 7.037], [0.258, 10.429, 15.099], [5.511, 9.895, 15.274], [9.109, 2.53, 10.157], [10.158, 0.253, 11.092], [4.754, 1.205, 6.524], [3.985, 2.627, 6.861], [7.17, 10.453, 10.699], [10.291, 1.454, 14.909], [5.816, 10.239, 8.494], [1.142, 0.468, 6.306], [4.698, 8.909, 14.261], [9.658, 3.0, 8.746], [6.304, 9.162, 16.544], [2.437, 2.69, 6.312], [2.787, 4.67, 13.123], [10.167, 6.987, 8.492], [7.474, 5.677, 11.39], [6.123, 2.296, 9.596], [8.374, 9.299, 12.599], [7.506, 3.908, 5.398], [4.205, 8.132, 10.806], [6.015, 0.658, 9.796], [3.308, 9.922, 7.616], [1.419, 10.126, 16.192], [5.055, 7.336, 6.454], [0.406, 9.606, 10.156], [9.048, 7.381, 9.547], [6.426, 5.702, 10.127], [8.282, 1.55, 12.384], [9.485, 8.823, 10.013], [2.061, 6.079, 12.693], [1.452, 8.335, 6.712], [1.031, 9.946, 8.712], [2.762, 7.59, 10.346], [3.907, 3.288, 11.145], [5.306, 8.948, 6.23], [1.562, 8.678, 10.805], [6.934, 6.635, 12.551], [5.923, 6.235, 5.588], [10.247, 4.506, 8.898], [1.723, 9.815, 7.291], [6.281, 4.722, 6.159], [6.855, 5.044, 7.649], [4.933, 3.802, 6.231], [8.547, 2.899, 7.567], [9.44, 5.187, 6.494], [0.447, 2.175, 8.161], [0.943, 2.064, 6.591], [4.836, 10.209, 7.188], [3.778, 3.39, 12.783], [8.921, 2.96, 11.72], [2.09, 5.832, 18.224], [9.467, 6.229, 19.832], [0.713, 6.593, 24.134], [0.708, 9.035, 24.195], [9.462, 2.647, 23.772], [2.458, 6.642, 22.175], [4.208, 6.592, 24.132], [2.46, 1.395, 22.191], [2.458, 7.888, 23.764], [3.834, 2.01, 16.798], [0.892, 9.616, 13.812], [9.459, 9.367, 22.382], [8.306, 7.149, 15.409], [5.961, 2.647, 23.773], [3.018, 0.658, 18.24], [5.692, 1.33, 20.146], [9.354, 9.602, 15.483], [2.329, 6.722, 20.099], [5.956, 6.646, 22.174], [5.576, 2.769, 15.756], [0.712, 5.229, 22.657], [2.459, 4.113, 22.376], [7.71, 9.035, 24.197], [0.71, 3.791, 24.192], [7.071, 2.806, 19.759], [9.459, 7.891, 23.765], [5.398, 7.891, 18.708], [4.221, 5.958, 20.345], [8.035, 2.92, 17.063], [9.214, 7.005, 17.86], [6.46, 5.378, 18.286], [6.338, 3.293, 17.965], [4.21, 10.481, 22.673], [0.764, 5.433, 20.598], [9.462, 6.643, 22.178], [1.102, 4.1, 17.833], [7.711, 10.483, 22.675], [5.961, 4.117, 22.378], [7.711, 1.349, 24.15], [2.46, 2.644, 23.773], [0.71, 10.481, 22.674], [9.463, 4.113, 22.374], [7.713, 5.229, 22.654], [0.713, 1.348, 24.15], [4.208, 9.033, 24.193], [9.351, 9.384, 20.061], [4.211, 1.347, 24.149], [4.287, 10.61, 16.093], [4.26, 10.404, 20.505], [2.756, 8.42, 19.136], [1.101, 2.629, 19.289], [5.961, 9.371, 22.386], [7.713, 3.792, 24.188], [5.96, 1.399, 22.191], [5.959, 7.889, 23.764], [6.536, 0.252, 14.421], [8.231, 8.544, 16.771], [7.831, 0.226, 20.533], [4.209, 5.229, 22.656], [2.459, 9.368, 22.382], [7.785, 5.347, 20.605], [9.461, 1.394, 22.192], [0.131, 4.502, 16.149], [7.708, 6.594, 24.128], [9.717, 4.487, 18.707], [2.467, 1.328, 20.027], [0.539, 0.179, 20.532], [3.39, 8.161, 16.672], [4.209, 3.79, 24.189], [2.514, 8.637, 14.798], [4.196, 9.392, 18.042], [6.239, 6.613, 19.994], [8.618, 5.164, 16.536], [7.496, 4.111, 14.703], [1.067, 3.396, 14.293], [9.752, 7.718, 13.742], [0.282, 7.854, 19.918], [7.984, 1.855, 14.93], [5.262, 3.774, 13.312], [7.821, 4.152, 11.765], [3.046, 2.267, 13.654], [4.081, 2.46, 20.246], [5.804, 8.518, 12.283], [1.014, 7.532, 15.482], [0.546, 5.936, 13.195], [7.974, 7.848, 20.067], [9.318, 2.456, 20.04], [4.377, 6.026, 17.342], [2.1, 2.894, 16.534], [4.317, 3.748, 17.749], [0.957, 8.305, 17.571], [5.558, 1.328, 18.124]]}, "notes_on_the_results": {"known_limit": "Where our DFT code holds a lanthanide's 4f shell in the core, it uses pslibrary's PAW files with an added f projector. That projector was set by agreement with VASP, so a repeat in VASP isn't wholly independent. "}, "run_times": ["melt and quench of 2 cells with the learned potential PET-MAD, 64 runs (164 atoms): 1,916 to 7,999 s each on 4 vCPUs (AMD EPYC, Intel Xeon).", "r²SCAN relaxation in VASP, 128 runs (164 atoms): 861 to 7,116 s each on 16 vCPUs (AMD EPYC, Intel Xeon).", "HSE06 single point in VASP, 4 runs (164 atoms): 1,146 to 2,007 s each on 16 vCPUs (AMD EPYC)."]}